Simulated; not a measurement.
{"formula": "BaGeSi3O9", "space_group": "P-6c2", "property": "point defect", "of": {"defect": "Sb on Ge's site"}, "method": {"name": "HSE06 supercell at one k-point, with the atoms held where r²SCAN left them after a search in PBEsol, and corrected for its size", "program": "VASP 6.6.1, with our DFT code for the band gap and the permittivities, and pydefect 0.10.1 for the correction", "known_error": "Twenty donors' levels were 0.13 eV from measured ones on average, but the eight deeper than 0.1 eV were 0.3 off and the worst 1.2."}, "notes": ["Charges from +1 to −1 were calculated, in a supercell of 84 atoms whose images lie 9.6 Å apart. There, at one mean-value k-point, away from Γ, VASP relaxed ten defect structures with PBEsol, and then, with r²SCAN, the best at each charge that the defect held. A relaxation stops, often at its first step in the second functional, once it is predicted to gain under 4 meV more in the first or 8 meV in the second, and that gain is counted. One that runs out of steps may have up to 50 meV left. The size correction (after Kumagai and Oba) uses a static permittivity of 7.6 to 8.5 by axis.", "Only the nearest neighbours are listed, so longer bonds may be left out.", "The remaining notes are on the crystal's structure and ground state.", "The gap in r²SCAN is typically 20 to 30% too narrow, by our tests."], "caution": "Some of these results are doubtful; see the notes after them.", "values": {"host_band_gap_eV": 6.0, "stable_charges": [1, -1], "transition_levels": [{"charges": "+1/-1", "above_valence_band_eV": 4.5, "below_conduction_band_eV": 1.5}]}, "structure": {"cell": {"a": 6.599, "c": 9.572}, "sites": [["Ba", "2a", 0, 0, 0], ["Ge", "2c", "1/3", "2/3", 0], ["Si", "6k", 0.4529, 0.039, 0.25], ["O", "6k", 0.4075, 0.2635, 0.25], ["O", "12l", 0.1013, 0.4281, 0.1097]], "relaxed_in": "r²SCAN", "starting_structure": "a calculated one from the Materials Cloud three-dimensional crystals database, as copied in the data set Massive Atomic Diversity"}, "ground_state": {"method": "r²SCAN", "program": "our DFT code", "energy_above_hull_meV_per_atom": 0, "magnetic_order": "none"}, "notes_on_the_results": {"notes": ["VASP then ran HSE06 on three of the defect's structures and on the perfect cell, with the atoms held. Those are the states that were stable in r²SCAN or might become so, and the hybrid hasn't tested any other charge. The valence-band top is the perfect cell's highest level, moved by r²SCAN's step from its k-point to the true top, and the gap of 6.0 eV is HSE06's by our DFT code.", "As the Fermi level rises through the gap, the defect's charge goes from +1 to −1. (+1/−1) lies 4.50 eV above the valence-band top and 1.50 eV below the conduction-band bottom. It takes more than one electron at once (negative U), and there the charge 0 lies 0.32 eV higher.", "Counting from the valence-band top, the study from r²SCAN's energies, in the same gap, has (+1/−1) at 4.48 eV.", "At a charge of +1, it has 6 O at 1.95 Å, where Ge had 6 O at 1.87 Å. At a charge of −1, it has 6 O at 2.09 to 2.36 Å, where Ge had 6 O at 1.87 Å.", "HSE06 often makes so wide a gap too narrow, by a few tenths of an eV or, in the widest, by over 2 eV, so levels may lie further from one edge or both than is given, and one just inside the true gap may be missed."]}, "run_times": {"this_property": ["Our DFT code, r²SCAN single point (28 atoms, 48 k-points): 13 s on 4 vCPUs (AMD EPYC).", "Our DFT code, HSE06 single point with band energies (28 atoms, 18 k-points, bands at 1 k-point): 77 s on 16 vCPUs (AMD EPYC).", "Our DFT code, r²SCAN single point with band energies (28 atoms, 75 k-points, bands at 4 k-points): 19 s on 4 vCPUs (AMD EPYC).", "Our DFT code, r²SCAN DFPT Γ-point phonons, permittivity and Born charges with their ground state (28 atoms, 48 k-points, further k-points of its own for the field's response): 85 s on 16 vCPUs (AMD EPYC).", "pydefect, finite-size charge corrections, 11 runs: 2 to 3 s each on 4 vCPUs, summing to 24 s.", "Its runs, timed or not, include those on the perfect crystal, and the semilocal search for the defect's structures."]}}